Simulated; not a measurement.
{"formula": "MgBi2", "space_group": "Cmcm", "property": "Bader charges", "method": {"name": "r²SCAN+rVV10, with Bader's analysis of the density", "program": "our DFT code", "known_error": "In our tests on over 100 crystals, our DFT code's and VASP's mean charges of an element differed by 0.01 e in the median, and by about 0.3 e at most, in perchlorates, where our DFT code's match a calculation with all the electrons."}, "notes": ["Sites are numbered by element in the order of the structure's list, and are given only where an element's atoms differ by 0.05 e or more.", "A Bader charge is not an oxidation state: in a salt it's usually smaller, and in an alloy it also counts how the atoms share the space.", "Our own script averages the atoms' charges, and gives any maximum of the density on a bond between two like atoms of a non-metal or metalloid to those atoms.", "Electrons between the atoms, as in an electride, count as an atom's unless the density has a maximum there.", "The values leave out spin–orbit coupling."], "caution": "The crystal's structure or ground state is in some doubt; see the notes after the results.", "structure": {"cell": {"a": 3.447, "b": 17.556, "c": 5.54}, "sites": [["Mg", "4c", 0, 0.0612, 0.25], ["Bi", "4c", 0, 0.4143, 0.25], ["Bi", "4c", 0, 0.7078, 0.25]], "relaxed_in": "r²SCAN+rVV10", "starting_structure": "a calculated one from the Alexandria database"}, "values": {"mean_charges_e": {"Mg": 1.5, "Bi": -0.75}, "charges_of_unlike_sites_e": {"Bi1": -1.07, "Bi2": -0.43}, "mean_basin_volumes_Å3": {"Mg": 7.7, "Bi": 38.1}}, "ground_state": {"method": "r²SCAN+rVV10", "program": "our DFT code", "energy_above_hull_meV_per_atom": 137, "magnetic_order": "none"}, "notes_on_the_results": {"notes": ["The remaining notes are on the crystal's structure and ground state.", "Another structure of this formula, one from the Materials Project in space group C2/m, lies 26 meV per atom below the crystal."]}, "run_times": {"this_property": ["Our DFT code, r²SCAN+rVV10 single point with Bader charges (6 atoms, 560 k-points): 20 s on 4 vCPUs (AMD EPYC)."]}}